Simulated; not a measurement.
{"formula": "Zr3Rh4", "space_group": "R-3", "property": "orbital make-up of the electronic states", "method": {"name": "r²SCAN, with Löwdin's projections of the states", "program": "our DFT code", "known_error": "In our tests on 61 crystals, our DFT code and VASP agreed within 0.05 eV on a centre and 1 point on a share nine times in ten, but another choice of orbitals often changes a share by 10 to 60% of itself, and typically moves a centre by 0.1 eV, or by 0.3 for an early metal's d and 0.7 for a metal's p."}, "notes": ["Our DFT code projects the states on free atoms' orbitals, made orthogonal by Löwdin's method, and our own script averages over energy, so counts and shares are approximate.", "A shell's centre is the mean energy of the middle 80% of its filled states, over all its element's atoms, and its marks are the means around their 10% and 90% points. Its count includes its share of the bonds, so a formally empty shell has one too.", "Energies are from the Fermi level, and states are counted down to −12 eV, or −17 for Zr 4d. A shell may have gaps between its marks, so its centre is a mean and needn't be a level. Weight in a distant band can pull a mark far out, and the centre too.", "Densities of states are of both spins, and are converged to about 5%, except beside narrow peaks and in dips. Those at the Fermi level are averaged over about 0.1 eV, so beside a steep edge they take in its tail.", "The rest of the states lies in shells that aren't named, such as most elements' outer s, or in no orbital, as between the atoms. Most metals' empty p shells aren't projected on, so their neighbours' counts and shares take in part of that weight."], "structure": {"cell": {"a": 12.176, "c": 5.569}, "sites": [["Zr", "18f", 0.038, 0.2153, 0.2273], ["Rh", "3a", 0, 0, 0], ["Rh", "3b", 0, 0, 0.5], ["Rh", "18f", 0.0432, 0.2522, 0.716]], "relaxed_in": "r²SCAN", "starting_structure": "a calculated one from the Materials Cloud three-dimensional crystals database, as copied in the data set Massive Atomic Diversity"}, "values": {"filled_shells": {"Zr 4d": {"electrons_per_atom": 2.9, "centre_eV": -2.97, "lower_mark_eV": -4.7, "upper_mark_eV": -0.6}, "Rh 4d": {"electrons_per_atom": 8.3, "centre_eV": -2.94, "lower_mark_eV": -4.5, "upper_mark_eV": -1.3}}, "states_at_the_fermi_level_per_eV_per_atom": 0.61, "mean_states_per_eV_per_atom_in_ranges_from_the_fermi_level": {"−1.5 to 0 eV": 0.66, "−0.3 to 0 eV": 0.6, "0 to 0.3 eV": 0.55, "0 to 1.5 eV": 0.76}, "shares_at_the_fermi_level_percent": {"Zr 4d": 46, "Rh 4d": 33, "the rest": 21}, "states_at_the_fermi_level_per_eV_per_atom_of_its_element": {"Zr 4d": 0.66, "Rh 4d": 0.35}}, "ground_state": {"method": "r²SCAN", "program": "our DFT code", "energy_above_hull_meV_per_atom": 0, "magnetic_order": "none"}, "notes_on_the_results": {"notes": ["Within 1.5 eV of the Fermi level the density of states, per eV and atom and averaged over about 0.1 eV, is highest (1.18) at the upper end of that range. Within 1.5 eV of the Fermi level it is lowest (0.41) at −0.40 eV."]}, "run_times": {"this_property": ["Our DFT code, r²SCAN single point with density of states (14 atoms, 7×7×7 k-mesh, 13×13×13 k-mesh for the density of states): 91 s on 16 vCPUs (Intel Xeon)."]}}